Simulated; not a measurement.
{"reaction": "[Mn(NH₃)₃(H₂O)₃]²⁺ + NH₃ ⇌ [Mn(NH₃)₄(H₂O)₂]²⁺ + H₂O", "what": "Binding of NH₃, to give Mn(II) with 4 × ammonia, at a net charge of +2", "ligand": {"name": "ammonia", "as_a_neutral_molecule": "NH₃", "SMILES_without_its_movable_protons,_and_with_its_donors_numbered": "[NH3:1]"}, "about": "An equilibrium in water at 25 °C and infinite dilution, of the sort that decides what wet etches, cleans and polishes dissolve and keep in solution. A complex here has one central atom, and is given in its lowest form found, with whatever number of bound waters that has. Ions and ligands are crossed to fill series, so many of these species would really precipitate, polymerise or react further, or form too slowly to be seen, and none of that is considered.", "series": ["Binding of NH₃, to give M(II) with 4 × ammonia, at a net charge of +2", "Binding of L, with a charge of 0, to give Mn(II) with 4 × L, at a net charge of +2", "Binding of NH₃, to give Mn(II) with n × ammonia, at a net charge of +2"], "method": {"solvent": "There are two models of the water, both inside a continuum. The fuller one gives each solute 12 explicit outer waters, beyond any that are bound to its centre. The other has no outer waters. The continuum has no hydrogen bonds, and hydrates small or highly charged ions too weakly, so without outer waters a reaction that neutralises charge is often too favourable by many powers of ten.", "structures": "The learned potential OrbMol-v2, with a cheap continuum and corrections from DFT, searched the number of bound waters, the donors, the protons' places, the shape and the conformation. The lowest forms were then relaxed in B3LYP-D4 by PySCF, in C-PCM water with SMD's radii, with def2-SVP on H to F, def2-TZVP on heavier atoms (less the main groups' f functions), and diffuse functions on N, chalcogens and halogens. They were ranked by their free energy in ωB97M-V, the main method, less 8 kJ/mol for each bound water, which is our estimate of its gain from outer waters. The lowest was given outer waters, as were any close second and any likely form with one or two more bound waters, which may last only among outer ones. The lowest of those was then taken, by that method and the potential's vibrations, or by DFT's own where those were in doubt. It's used in every method. The model with no outer waters uses the form from which that cluster was begun, which needn't be its own lowest. Except under its clusters, a species is described below as it is with no outer waters.", "outer_waters": "The learned potential searched about 250 arrangements of the outer waters on that form, and B3LYP-D4 relaxed the whole of the likeliest cluster in which the solute keeps its protons and ligands. Its vibrations are from one-sided differences of DFT's forces, less the potential's estimate of their anharmonic error. A solute X has the chemical potential of X(H₂O)₁₂, less that of (H₂O)₁₂ at a twelfth of the liquid's concentration. One minimum so stands for the liquid's many arrangements. Bound waters may come off as it relaxes, which leaves more than 12 outer ones, and those further ones are subtracted at water's own chemical potential. The solute's conformation isn't searched again among the waters, so it may keep an inner hydrogen bond that they would really open. A free ligand, or an ion with only water's ligands, usually has the mean of two or three independent searches. Any CCSD(T) value with outer waters is ωB97M-V's, plus what CCSD(T) changes in the reaction without them, in which each proton is for this counted as H₃O⁺ less H₂O. There is none if a species has another form among the waters.", "free_energies": "All methods share the terms for nuclear motion: a rigid rotor with B3LYP-D4's unscaled harmonic vibrations, from differences of its forces, with Grimme's free-rotor entropy for modes under about 100 cm⁻¹. Small imaginary wavenumbers, which waters' nearly free turns often give, count as real. The terms include the spin's multiplicity and the symmetry number, which for a complex and its clusters is that of its donors on the nearest ideal polyhedron, halved if it's chiral and its ligand isn't. A linear complex has the whole molecule's, if that is larger. Other forms, conformers and orbital degeneracy aren't counted. Solutes are at 1 mol/L, and water is the pure liquid.", "energies": "Final energies are single points by PySCF, in the def2-TZVPD basis with density fitting, in SMD's continuum of water at 25 °C, with SMD18's radii for Br and I and at least 2 Å for each metal. Elements past Kr have def2's scalar-relativistic core potentials, and there is no other relativity, no spin–orbit coupling and no counterpoise correction. The second continuum is C-PCM, with 1.2 times the van der Waals radii (1.32 Å for H, and at least 2.4 Å for metals) and no surface tensions. The values in a vacuum are on the same structures. There most ions with two or more negative charges don't bind their last electrons, which only the basis holds in. Open shells are unrestricted. Several fillings of the centre's open shell were tried where its levels lie close.", "water": "With outer waters, a water molecule's chemical potential is the step from (H₂O)₁₂ to (H₂O)₁₃, by the means of about 16 searches of each. Without them, it's that of one molecule in the continuum, at 55.34 mol/L.", "properties": "Charges, spins and Wiberg's bond orders are of ωB97M-V's orbitals in SMD, in intrinsic atomic orbitals that are built on the free atoms' Hartree–Fock orbitals. The frontier levels are that calculation's too, where the lowest empty one is often a diffuse state, and the dipole is about the centre of mass.", "tests": "Of 464 species that were searched again with twice the starts, 13 came out over 14 kJ/mol lower with outer waters, which is 2.5 powers of ten in a constant, and 13 as much higher. The largest fall was 25 kJ/mol. Of 925 searches of outer waters on ions that had several, 1 ended over 25 kJ/mol above their middle one, or the lower of two. Such a stray is left out, but wouldn't be noticed in a complex with a ligand, which nearly always has only one. In 189 reactions with no outer waters, ωB97M-V/def2-QZVPPD was 2.9 kJ/mol from the main method on average (4.2% of their free energies' mean size). In 189 reactions with no outer waters, ωB97M-V by Psi4 was 0.9 kJ/mol from the main method on average (1.3% of their free energies' mean size).", "runs": "The runs below include those on rival forms, whose warnings needn't apply to the forms that are used."}, "results": [{"model": "with 12 outer waters", "equation": "[Mn(NH₃)₃(H₂O)₃]²⁺ + NH₃ ⇌ [Mn(NH₃)₄(H₂O)₂]²⁺ + H₂O", "known_error": "Against 553 binding constants that were measured, or follow from measured constants, ωB97M-V's values with 12 outer waters were 2.5 powers of ten off on average (50% of their mean size), with a mean error of +1.8. The other methods' average misses were: PBE0-D3(BJ) 3.3, r²SCAN-D4 2.9, CCSD(T) 2.5 (on 131). Between like-charged cases that differ only in the ion or the ligand, the 2741 changes were off by 67% of their measured mean size, and 92% of the 1754 of a power of ten or more had the right sign. Within one oxidation state, the 2708 changes were off by 67% of their measured mean size, and 92% of the 1736 of a power of ten or more had the right sign. The check of ωB97M-V, whose marks were 2 powers of ten, 50% and 85%, was missed. For the 270 with a ligand that we class, like this one, as binding by one donor, the mean error was +0.3, with a standard deviation of 1.9. For the 78 with this case's charges, the mean error was +2.4, with a standard deviation of 1.8. For the 22 with this ion, the mean error was +1.9, with a standard deviation of 3.3. For the 23 with this ligand, the mean error was +1.3, with a standard deviation of 1.1.", "scatter": "Independent searches of one solute's outer waters scatter by about 6 kJ/mol, which here is a standard deviation of about 1.5 in the value.", "log₁₀ K of binding": {"ωB97M-V": 2.0, "PBE0-D3(BJ)": 1.8, "r²SCAN-D4": 1.2}, "agreement": "The 3 methods agree in sign, and span 0.8, or 40% of ωB97M-V's value. They share the structures and the model of the water, whose errors aren't in that spread."}, {"model": "with no outer waters", "equation": "[Mn(NH₃)₃(H₂O)₃]²⁺ + NH₃ ⇌ [Mn(NH₃)₄(H₂O)₂]²⁺ + H₂O", "known_error": "Against 553 binding constants that were measured, or follow from measured constants, ωB97M-V's values with no outer waters were 9.3 powers of ten off on average (185% of their mean size), with a mean error of +9.3. The other methods' average misses were: PBE0-D3(BJ) 10.0, r²SCAN-D4 10.1, LC-ωPBE-D3(BJ) 10.4, CCSD(T) 9.1 (on 188). Between like-charged cases that differ only in the ion or the ligand, the 2741 changes were off by 121% of their measured mean size, and 93% of the 1754 of a power of ten or more had the right sign. Within one oxidation state, the 2708 changes were off by 120% of their measured mean size, and 93% of the 1736 of a power of ten or more had the right sign. The check of ωB97M-V, whose marks were 2 powers of ten, 50% and 85%, was missed. For the 270 with a ligand that we class, like this one, as binding by one donor, the mean error was +6.9, with a standard deviation of 5.1. For the 78 with this case's charges, the mean error was +4.3, with a standard deviation of 3.5. For the 22 with this ion, the mean error was +7.7, with a standard deviation of 5.3. For the 23 with this ligand, the mean error was +3.0, with a standard deviation of 1.5.", "log₁₀ K of binding": {"ωB97M-V": 2.5, "PBE0-D3(BJ)": 3.1, "r²SCAN-D4": 2.6, "LC-ωPBE-D3(BJ)": 3.2}, "agreement": "The 4 methods agree in sign, and span 0.7, or 28% of ωB97M-V's value. They share the structures and the model of the water, whose errors aren't in that spread.", "in_another_continuum": {"ωB97M-V in C-PCM": 2.3}}], "free_energy's_parts_kJ_per_mol": {"ωB97M-V energy in a vacuum": -27.9, "ωB97M-V SMD solvation": 3.0, "B3LYP-D4 nuclear motion, with spin and symmetry": 10.5, "total with no outer waters": -14.4, "ωB97M-V change to the model with outer waters": 2.8, "total with 12 outer waters": -11.6}, "species": [{"species": "[Mn(NH₃)₃(H₂O)₃]²⁺", "spin": "sextet", "spins_tried": ["sextet"], "ωB97M-V_⟨S²⟩": 8.752, "coordination_number": 6, "shape": "octahedral", "opposite_each_other": ["H₂O and NH₃", "H₂O and NH₃", "H₂O and NH₃"], "bonds_to_the_centre": [{"donor": "NH₃", "B3LYP-D4_lengths_Å": [2.241, 2.241, 2.242], "ωB97M-V_bond_orders": [0.2, 0.2, 0.2]}, {"donor": "H₂O", "B3LYP-D4_lengths_Å": [2.286, 2.287, 2.29], "ωB97M-V_bond_orders": [0.13, 0.13, 0.13]}], "ωB97M-V_charges_e": {"Mn": 1.44, "NH₃, on average": 0.12, "H₂O, on average": 0.07}, "ωB97M-V_spin_on_the_centre": 4.81, "most_positive_proton": {"on": "O", "ωB97M-V_charge_e": 0.429, "B3LYP-D4_bond_length_Å": 0.971}, "ωB97M-V_levels_eV": {"highest filled": -9.13, "lowest empty": 0.427}, "ωB97M-V_dipole_D": 3.13, "ωB97M-V_SMD_solvation_energy_kJ_per_mol": -820.7, "B3LYP-D4_zero_point_energy_kJ_per_mol": 481.8, "symmetry_number": 3, "searched": {"relaxations by the learned potential": 352, "constitutions ranked by DFT": 14, "forms that DFT began to relax": 9}, "other_forms": [{"form": "[Mn(NH₃)₃(H₂O)₂]²⁺", "spin": "sextet", "shape": "trigonal bipyramidal", "donors": {"NH₃": 3, "H₂O": 2}, "free_energy_above_it_with_no_outer_waters_kJ_per_mol": {"ωB97M-V": 11.7, "PBE0-D3(BJ)": 6.8, "r²SCAN-D4": 10.6, "LC-ωPBE-D3(BJ)": 4.9}}, {"form": "[Mn(NH₃)₃(H₂O)]²⁺", "spin": "sextet", "shape": "tetrahedral", "donors": {"NH₃": 3, "H₂O": 1}, "free_energy_above_it_with_no_outer_waters_kJ_per_mol": {"ωB97M-V": 21.3, "PBE0-D3(BJ)": 12.9, "r²SCAN-D4": 20.9, "LC-ωPBE-D3(BJ)": 9.1}}], "its_clusters_with_outer_waters": [{"hydrogen_bonds_given_to_the_outer_waters": 8, "hydrogen_bonds_taken_from_them": 2, "ωB97M-V_charge_on_them_e": 0.38, "B3LYP-D4_bonds_to_the_centre_Å": {"NH₃": [2.256, 2.26, 2.267], "H₂O": [2.25, 2.28, 2.284]}, "ωB97M-V_chemical_potential_less_that_with_no_outer_waters_kJ_per_mol": -0.6}]}, {"species": "NH₃", "spin": "singlet", "most_positive_proton": {"on": "N", "ωB97M-V_charge_e": 0.304, "B3LYP-D4_bond_length_Å": 1.023}, "ωB97M-V_most_negative_donor's_charge_e": -0.91, "ωB97M-V_levels_eV": {"highest filled": -10.225, "lowest empty": 1.528}, "ωB97M-V_dipole_D": 2.06, "ωB97M-V_SMD_solvation_energy_kJ_per_mol": -13.8, "B3LYP-D4_zero_point_energy_kJ_per_mol": 88.7, "symmetry_number": 3, "searched": {"relaxations by the learned potential": 88, "constitutions ranked by DFT": 1, "forms that DFT began to relax": 1}, "its_clusters_with_outer_waters": [{"hydrogen_bonds_given_to_the_outer_waters": 0, "hydrogen_bonds_taken_from_them": 1, "ωB97M-V_charge_on_them_e": -0.11, "ωB97M-V_chemical_potential_less_that_with_no_outer_waters_kJ_per_mol": 13.4}, {"hydrogen_bonds_given_to_the_outer_waters": 0, "hydrogen_bonds_taken_from_them": 1, "ωB97M-V_charge_on_them_e": -0.12, "ωB97M-V_chemical_potential_less_that_with_no_outer_waters_kJ_per_mol": 7.4}, {"hydrogen_bonds_given_to_the_outer_waters": 1, "hydrogen_bonds_taken_from_them": 1, "ωB97M-V_charge_on_them_e": -0.1, "ωB97M-V_chemical_potential_less_that_with_no_outer_waters_kJ_per_mol": 12.0}]}, {"species": "[Mn(NH₃)₄(H₂O)₂]²⁺", "spin": "sextet", "spins_tried": ["sextet"], "ωB97M-V_⟨S²⟩": 8.752, "coordination_number": 6, "shape": "octahedral", "opposite_each_other": ["H₂O and NH₃", "H₂O and NH₃", "NH₃ and NH₃"], "bonds_to_the_centre": [{"donor": "NH₃", "B3LYP-D4_lengths_Å": [2.257, 2.26, 2.261, 2.262], "ωB97M-V_bond_orders": [0.19, 0.19, 0.19, 0.18]}, {"donor": "H₂O", "B3LYP-D4_lengths_Å": [2.321, 2.326], "ωB97M-V_bond_orders": [0.12, 0.12]}], "ωB97M-V_charges_e": {"Mn": 1.42, "NH₃, on average": 0.11, "H₂O, on average": 0.07}, "ωB97M-V_spin_on_the_centre": 4.81, "most_positive_proton": {"on": "O", "ωB97M-V_charge_e": 0.427, "B3LYP-D4_bond_length_Å": 0.97}, "ωB97M-V_levels_eV": {"highest filled": -8.68, "lowest empty": 0.507}, "ωB97M-V_dipole_D": 2.85, "ωB97M-V_SMD_solvation_energy_kJ_per_mol": -800.7, "B3LYP-D4_zero_point_energy_kJ_per_mol": 516.5, "symmetry_number": 2, "searched": {"relaxations by the learned potential": 440, "constitutions ranked by DFT": 12, "forms that DFT began to relax": 10}, "other_forms": [{"form": "[Mn(NH₃)₄(H₂O)]²⁺", "spin": "sextet", "shape": "trigonal bipyramidal", "donors": {"NH₃": 4, "H₂O": 1}, "free_energy_above_it_with_no_outer_waters_kJ_per_mol": {"ωB97M-V": 4.2, "PBE0-D3(BJ)": -0.5, "r²SCAN-D4": 2.7, "LC-ωPBE-D3(BJ)": -2.4}}, {"form": "[Mn(NH₃)₄]²⁺", "spin": "sextet", "shape": "tetrahedral", "donors": {"NH₃": 4}, "free_energy_above_it_with_no_outer_waters_kJ_per_mol": {"ωB97M-V": 15.1, "PBE0-D3(BJ)": 6.4, "r²SCAN-D4": 13.8, "LC-ωPBE-D3(BJ)": 2.3}}], "B3LYP-D4_harmonic_wavenumbers_cm⁻¹": "75i 26i 34 39 47 66 78 83 103 107 109 114 119 125 134 197 209 280 297 314 321 325 328 440 443 454 460 478 484 493 500 512 516 1170 1172 1172 1174 1578 1583 1587 1587 1588 1588 1589 1590 1591 1591 3449 3449 3450 3451 3560 3560 3561 3562 3562 3562 3564 3564 3758 3759 3836 3836", "B3LYP-D4_atoms_Å": "Mn 0.000 0.000 0.000; N -1.618 -1.577 -0.058; H -2.389 -1.318 -0.679; H -1.277 -2.483 -0.388; H -2.034 -1.742 0.863; N -1.274 1.616 -0.928; H -2.257 1.343 -1.018; H -1.266 2.482 -0.381; H -0.959 1.868 -1.868; N 0.870 -0.733 -1.955; H 0.154 -1.095 -2.591; H 1.543 -1.492 -1.819; H 1.365 0.001 -2.468; N 1.751 1.391 0.336; H 1.688 1.893 1.226; H 2.650 0.900 0.347; H 1.823 2.105 -0.393; O 1.222 -1.495 1.289; O -0.857 0.597 2.079; H 0.864 -2.392 1.385; H 2.149 -1.622 1.030; H -0.195 0.820 2.753; H -1.482 1.339 2.087", "its_clusters_with_outer_waters": [{"hydrogen_bonds_given_to_the_outer_waters": 6, "hydrogen_bonds_taken_from_them": 1, "ωB97M-V_charge_on_them_e": 0.29, "B3LYP-D4_bonds_to_the_centre_Å": {"NH₃": [2.258, 2.268, 2.276, 2.277], "H₂O": [2.296, 2.315]}, "ωB97M-V_chemical_potential_less_that_with_no_outer_waters_kJ_per_mol": 4.1}], "the_first_cluster's_B3LYP-D4_atoms_Å": "Mn 0.000 0.000 0.000; N -1.835 -1.280 -0.306; H -2.683 -0.720 -0.421; H -1.763 -1.877 -1.132; H -2.012 -1.903 0.484; N -1.095 1.934 -0.498; H -1.827 2.143 0.185; H -0.476 2.748 -0.517; H -1.553 1.901 -1.412; N 0.658 -0.236 -2.166; H -0.139 -0.252 -2.808; H 1.191 -1.094 -2.343; H 1.251 0.541 -2.468; N 2.002 0.943 0.498; H 2.126 1.130 1.496; H 2.758 0.309 0.220; H 2.164 1.830 0.015; O 1.016 -1.971 0.664; O -0.646 0.409 2.165; H 0.694 -2.754 0.144; H 1.980 -1.905 0.440; H -0.384 -0.363 2.710; H -1.635 0.421 2.209; O -3.359 0.238 2.220; H -3.869 0.730 2.905; H -3.792 0.428 1.357; O 5.530 -3.232 0.891; H 6.165 -3.633 0.277; H 5.176 -3.983 1.394; O -2.724 -2.404 2.792; H -1.757 -2.356 2.956; H -2.995 -1.479 2.588; O 0.032 -2.095 3.159; H 0.526 -2.171 2.303; H 0.624 -2.415 3.856; O 1.138 -6.410 0.425; H 2.103 -6.509 0.428; H 0.893 -6.404 1.364; O -2.311 -4.513 -1.404; H -2.708 -3.862 -2.002; H -2.779 -4.390 -0.539; O -4.553 0.789 -0.220; H -4.991 0.064 -0.693; H -4.009 1.228 -0.892; O 0.325 -4.093 -0.846; H -0.627 -4.220 -1.086; H 0.608 -4.925 -0.398; O 3.530 -1.715 -0.322; H 4.233 -2.282 0.066; H 3.227 -2.177 -1.137; O -3.505 -4.321 1.034; H -3.221 -3.595 1.650; H -4.472 -4.264 1.004; O 2.216 -2.929 -2.439; H 1.526 -3.445 -1.954; H 2.600 -3.539 -3.085; O -4.786 1.603 4.155; H -4.306 2.371 4.504; H -4.968 1.057 4.937"}], "run_times": ["a search by a learned potential (OrbMol-v2, with a cheap continuum), with single points by B3LYP-D4 in C-PCM water in PySCF, 3 runs (3 to 25 atoms): 18 to 235 s each on 8 vCPUs (AMD EPYC, Intel Xeon).", "relaxation of the likeliest forms by B3LYP-D4 in C-PCM water, in PySCF, 3 runs (20 to 26 atoms): 39 to 801 s each on 8 vCPUs (AMD EPYC).", "a search by a learned potential (OrbMol-v2, with a cheap continuum), with single points and forces by B3LYP-D4 in C-PCM water in PySCF (22 atoms): 359 s on 8 vCPUs (AMD EPYC).", "relaxation of the likeliest forms by B3LYP-D4 in C-PCM water, in PySCF, 2 runs (3 to 4 atoms): 17 to 23 s each on 4 vCPUs (AMD EPYC).", "vibrations by B3LYP-D4 in C-PCM water, in PySCF, 2 runs (3 to 4 atoms): 5 to 7 s each on 4 vCPUs (AMD EPYC).", "def2-TZVPD single points in PySCF, in four functionals in SMD water, and in ωB97M-V also in C-PCM and a vacuum, 10 runs (3 to 23 atoms): 11 to 694 s each on 4 vCPUs (AMD EPYC).", "vibrations by B3LYP-D4 in C-PCM water, in PySCF, 6 runs (16 to 23 atoms): 214 to 609 s each on 16 vCPUs (AMD EPYC, Intel Xeon).", "a search of outer waters by a learned potential (OrbMol-v2, with a cheap continuum), 5 runs (40 to 59 atoms): 514 to 1,104 s each on 32 vCPUs (AMD EPYC, Intel Xeon).", "relaxation with outer waters by B3LYP-D4 in C-PCM water, in PySCF, 5 runs (40 to 59 atoms): 252 to 1,338 s each on 16 vCPUs (AMD EPYC, Intel Xeon).", "vibrations with outer waters by B3LYP-D4 in C-PCM water, in PySCF, 10 runs (40 to 59 atoms): 763 to 1,945 s each on 32 vCPUs (AMD EPYC, Intel Xeon).", "def2-TZVPD single points in PySCF, in three functionals in SMD water, 2 runs (58 to 59 atoms): 1,395 to 1,482 s each on 16 vCPUs (AMD EPYC, Intel Xeon).", "def2-TZVPD single points in PySCF, in three functionals in SMD water, 3 runs (40 atoms): 663 to 699 s each on 8 vCPUs (AMD EPYC).", "a search by a learned potential (OrbMol-v2, with a cheap continuum), with single points by B3LYP-D4 in C-PCM water in PySCF (26 atoms): 157 s on 16 vCPUs (AMD EPYC).", "a search by a learned potential (OrbMol-v2, with a cheap continuum), with single points and forces by B3LYP-D4 in C-PCM water in PySCF (26 atoms): 224 s on 16 vCPUs (AMD EPYC)."]}